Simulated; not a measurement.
{"formula": "Ag2InGaTe4", "space_group": "I-4", "property": "point defect", "of": {"defect": "Mg on Ga's site"}, "method": {"name": "HSE06 supercell at one k-point, with the atoms held where r²SCAN+rVV10 left them after a search in PBEsol, and corrected for its size", "program": "VASP 6.6.1, with our DFT code for the band gap and the permittivities, and pydefect 0.10.1 for the correction", "known_error": "Only two deep acceptors' levels were checked, which were 0.06 and 0.13 eV deeper than measured."}, "notes": ["Charges from +1 to −1 were calculated, in a supercell of 48 atoms whose images lie 11.9 Å apart. There, at one mean-value k-point, away from Γ, VASP relaxed eight defect structures with PBEsol, and then, with r²SCAN+rVV10, the best at each charge that the defect held. A relaxation stops, often at its first step in the second functional, once it is predicted to gain under 4 meV more in the first or 8 meV in the second, and that gain is counted. One that runs out of steps may have up to 50 meV left. The size correction (after Kumagai and Oba) uses a static permittivity of 11.9 to 12.5 by axis.", "Only the nearest neighbours are listed, so longer bonds may be left out.", "A shallow level's depth isn't the hybrid's own, since the model takes its mass and permittivity from the study in r²SCAN.", "The remaining notes are on the crystal's structure and ground state.", "r²SCAN+rVV10 puts Cu's and Ag's filled d levels too high, so such a compound's gap is typically 0.6 to 1.1 eV too narrow, and can close.", "With spin–orbit coupling a gap in r²SCAN+rVV10 is usually too narrow, so it needn't be nearer the real one than the gap without."], "caution": "Some of these results are doubtful; see the notes after them.", "values": {"host_band_gap_eV": 1.13, "stable_charges": [0, -1], "transition_levels": [{"charges": "0/-1", "above_valence_band_eV": 0.04, "below_conduction_band_eV": 1.09, "kind": "shallow acceptor"}]}, "structure": {"cell": {"a": 6.398, "c": 12.418}, "sites": [["Ag", "2a", 0, 0, 0], ["Ag", "2c", 0, 0.5, 0.25], ["In", "2b", 0, 0, 0.5], ["Ga", "2d", 0, 0.5, 0.75], ["Te", "8g", 0.2373, 0.2573, 0.8697]], "relaxed_in": "r²SCAN+rVV10", "starting_structure": "a calculated one from the Materials Project"}, "ground_state": {"method": "r²SCAN+rVV10", "program": "our DFT code", "energy_above_hull_meV_per_atom": 2, "magnetic_order": "none"}, "notes_on_the_results": {"notes": ["VASP then ran HSE06 on two of the defect's structures and on the perfect cell, with the atoms held. Those are the states that were stable in r²SCAN or might become so, and the hybrid hasn't tested any other charge. The valence-band top is the perfect cell's highest level, moved by r²SCAN's step from its k-point to the true top, and the gap of 1.1 eV is HSE06's by our DFT code. These values leave out spin–orbit coupling, which narrows the ground state's gap by 0.19 eV.", "As the Fermi level rises through the gap, the defect's charge goes from 0 to −1. (0/−1) is shallow: no deeper state of its hole was found, and a hydrogen-like model with a calculated band mass of 0.44 free-electron masses binds it by roughly 0.041 eV. No positive state was found to be stable in the gap.", "Counting from the valence-band top, the study from r²SCAN+rVV10's energies, in the same gap, has (0/−1) shallow, about 0.041 eV from the valence-band top by a hydrogen-like model.", "At a charge of −1, it has 4 Te at 2.74 Å, where Ga had 4 Te at 2.63 Å.", "In HSE06 some of the charge is in a band at a charge of 0, so that state is left out.", "These further numbers aren't settled. A state at a charge of 0 isn't counted, since some of the charge is in a band. If it is counted, then by HSE06's own states, at 0 and −1, (0/−1) lies 0.05 eV above the valence-band top. The energy of so spread a hole depends on the cell. At its one k-point, the perfect crystal's highest filled level lies 0.22 eV below the valence-band top, and the hole gains up to 0.09 eV by exchange with itself."]}, "run_times": {"this_property": ["Our DFT code, r²SCAN single point, 2 runs (8 atoms): 10 s (36 k-points) and 18 s (144 k-points) on 4 vCPUs (AMD EPYC).", "Our DFT code, r²SCAN single point with band energies, 3 runs (8 atoms): from 9 s (75 k-points, bands at 4 k-points) to 27 s (5×5×5 k-mesh, bands at 80 k-points) on 4 vCPUs (AMD EPYC), summing to 49 s.", "Our DFT code, HSE06 single point, 2 runs (8 atoms, 75 k-points): 35 to 38 s each on 16 vCPUs (AMD EPYC).", "Our DFT code, r²SCAN DFPT Γ-point phonons, permittivity and Born charges with their ground state (8 atoms, 144 k-points, further k-points of its own for the field's response): 1.9 min on 16 vCPUs (AMD EPYC).", "pydefect, finite-size charge corrections, 8 runs: 2 to 3 s each on 4 vCPUs (AMD EPYC), summing to 21 s.", "Its runs, timed or not, include those on the perfect crystal, and the semilocal search for the defect's structures."]}}